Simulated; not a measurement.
{"formula": "Mn12Ge4N3", "space_group": "P4/m", "property": "electric field gradients and quadrupole couplings", "method": {"name": "r²SCAN", "program": "dft", "known_error": "In our tests on 74 crystals, none a known magnet or with a U, 83 quadrupole couplings lay typically 10% from the measured ones, but small ones can be far off, and in four salts with nearly degenerate d orbitals Fe's Mössbauer splittings were mostly 1.6 to 3 times too large."}, "notes": ["The gradients are for atoms at rest. Vzz is the tensor's principal value of largest size. A coupling is the size of eQVzz/h, for the isotope's tabulated quadrupole moment Q (Stone, IAEA, INDC(NDS)-0833, 2021). A site's number counts its element's sites in the structure's order.", "The remaining notes are on the crystal's structure and ground state.", "A non-collinear magnetic order, of which none was calculated, may be lower.", "r²SCAN can give a metal moments that are too large, or that the real one lacks, and can choose the wrong order.", "r²SCAN's large moments on Mn made several metals' volumes over 5% too large in our tests."], "caution": "Some of these results are doubtful; see the notes after them.", "values": {"sites": {"Mn1": {"Vzz_1e21_V_per_m2": -6.74, "asymmetry": 0.47, "Vzz_axis": "along c (towards a neighbouring N)", "isotope": "55Mn", "quadrupole_coupling_size_MHz": 53.7, "highest_NQR_line_MHz": 15.5}, "Mn2": {"Vzz_1e21_V_per_m2": -5.61, "asymmetry": 0.47, "Vzz_axis": "along c (towards a neighbouring N)", "isotope": "55Mn", "quadrupole_coupling_size_MHz": 44.7, "highest_NQR_line_MHz": 12.9}, "Mn3": {"Vzz_1e21_V_per_m2": -6.19, "asymmetry": 0.37, "Vzz_axis": "at right angles to c", "isotope": "55Mn", "quadrupole_coupling_size_MHz": 49.4, "highest_NQR_line_MHz": 14.4}, "Mn4": {"Vzz_1e21_V_per_m2": -3.92, "asymmetry": 0.22, "Vzz_axis": "at right angles to c (towards a neighbouring N)", "isotope": "55Mn", "quadrupole_coupling_size_MHz": 31.3, "highest_NQR_line_MHz": 9.29}, "Ge": {"Vzz_1e21_V_per_m2": 5.4, "asymmetry": 0.03, "isotope": "73Ge", "quadrupole_coupling_size_MHz": 25.6, "highest_NQR_line_MHz": 4.26}, "N1": {"Vzz_1e21_V_per_m2": -0.15, "asymmetry": 0.0, "isotope": "14N", "quadrupole_coupling_size_MHz": 0.073, "highest_NQR_line_MHz": 0.055}, "N2": {"Vzz_1e21_V_per_m2": 0.3, "asymmetry": 0.0, "isotope": "14N", "quadrupole_coupling_size_MHz": 0.146, "highest_NQR_line_MHz": 0.11}, "N3": {"Vzz_1e21_V_per_m2": -0.79, "asymmetry": 0.0, "isotope": "14N", "quadrupole_coupling_size_MHz": 0.389, "highest_NQR_line_MHz": 0.291}}}, "structure": {"cell": {"a": 5.588, "c": 8.048}, "sites": [["Mn", "2g", 0, 0, 0.2495], ["Mn", "2h", 0.5, 0.5, 0.2533], ["Mn", "4j", 0.1883, 0.3115, 0], ["Mn", "4k", 0.2543, 0.2521, 0.5], ["Ge", "4i", 0, 0.5, 0.2722], ["N", "1a", 0, 0, 0], ["N", "1b", 0, 0, 0.5], ["N", "1c", 0.5, 0.5, 0]], "relaxed_in": "r²SCAN", "starting_structure": "a calculated one from the Materials Project"}, "ground_state": {"method": "r²SCAN", "program": "dft", "energy_above_hull_meV_per_atom": 7, "magnetic_order": "antiferromagnetic", "kind_of_order_is_decided_in_this_method": false}, "notes_on_the_results": {"notes": ["By Löwdin's projections, Mn1's d orbitals hold 5.56 electrons, and dxy + dx²−y² − (dxz + dyz)/2 − dz² is +0.09, with z along the axis of Vzz; Mn2's d orbitals hold 5.54 electrons, and dxy + dx²−y² − (dxz + dyz)/2 − dz² is −0.02, with z along the axis of Vzz; Mn3's d orbitals hold 5.59 electrons, and dxy + dx²−y² − (dxz + dyz)/2 − dz² is +0.05, with z along the axis of Vzz. These counts move charge from anions to cations, so they compare only between sites with like neighbours, and to about 0.03 electron. A positive imbalance makes Vzz more positive, but uneven p orbitals, which aren't counted, often outweigh it.", "At Ge, N1, N2 and N3, a coarser mesh of k-points may change the gradient by up to a quarter, or by 0.04 × 10²¹ V/m² where it is small.", "The gradients are those of the magnetic state, whose order, uneven filling of the orbitals or slight distortion can give a site a gradient or an asymmetry that the structure's symmetry forbids. Where it makes a site's atoms differ, the largest is given. Vzz runs from −2.84 to +5.40 at Ge. An NQR line leaves out the hyperfine field of that order, which would split it.", "The remaining notes are on the crystal's structure and ground state.", "The magnetic order is undecided, since the lowest states are too close to rank with confidence.", "In its magnetic order, a distortion shifts atoms by up to 0.09 Å, which is averaged out in the structure that is given."]}, "run_times": {"this_property": ["r²SCAN single point with electric field gradients, 2 runs (19 atoms, spin-polarised): 3.4 min (392 k-points) and 3.5 min (720 k-points) on 16 vCPUs (AMD EPYC).", "r²SCAN single point (19 atoms, 392 k-points, spin-polarised): 3.3 min on 16 vCPUs (AMD EPYC).", "Together these used 2.7 vCPU-hours."]}}